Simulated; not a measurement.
{"formula": "PdF4", "space_group": "Fdd2", "property": "point defect", "of": {"defect": "S on F's site", "site": ["F", "16b", 0.1132, 0.0895, 0.7807]}, "method": {"name": "r²SCAN supercell at one k-point, searched from several starting structures in PBEsol, corrected for its size, and set against HSE06's band edges", "program": "VASP 6.6.1, with our DFT code for the band edges and the permittivity, and pydefect 0.10.1 for the correction", "known_error": "Twenty-four acceptors' levels were 0.26 eV from measured ones on average, and mostly too deep; formation energies were 0.5 eV off for Schottky and Frenkel pairs, nearly all in halides, and a like calculation of neutral oxygen vacancies was 0.8 eV off."}, "notes": ["This method has missed carriers that trap themselves on low-spin Co in its oxides, so it may miss one on Pd here, and a level near a band edge may in truth be deeper.", "Each charge's spin was chosen at a k-point that splits degenerate levels, and in PBEsol unless another came close there, so a higher one may be the true one. Only the nearest neighbours are listed, so longer bonds may be left out. In such a compound of Pd, HSE06's gap may be too wide as well as too narrow, and the levels' depths err with it. The edges' error also passes into the formation energies of charged states, and of those with a shallow or localised carrier.", "The remaining notes are on the crystal's structure and ground state.", "In our tests on compounds of Rh, Ir, Pd, Pt or Au with oxygen or a halogen, the gap in r²SCAN was typically 30 to 50% narrower than HSE06's, which may itself be too wide."], "caution": "Some of these results are doubtful; see the notes after them.", "values": {"host_band_gap_eV": 2.98, "stable_charges": [1, 0], "further_charges_may_be_stable": true, "transition_levels": [{"charges": "+1/0", "above_valence_band_eV": 2.05, "below_conduction_band_eV": 0.93}], "formation_energy_with_fermi_level_at_valence_band_top_eV": {"+1": 5.92, "0": 7.97}, "formation_energy_with_fermi_level_in_mid_gap_eV": 7.41, "growth_for_these_energies": {"chemical_potentials_from_elements_at_0_K_eV": {"S": -8.11, "F": -0.88}, "in_equilibrium_with": ["solid PdF₃ from our own calculations", "solid SF₆ from the Materials Project"]}, "unpaired_electrons": {"+1": 2, "0": 1}}, "structure": {"cell": {"a": 9.16, "b": 9.426, "c": 5.794}, "sites": [["Pd", "8a", 0, 0, 0], ["F", "16b", 0.1132, 0.0895, 0.7807], ["F", "16b", 0.1144, 0.0915, 0.2589]], "relaxed_in": "r²SCAN", "starting_structure": "a measured one from the Crystallography Open Database"}, "ground_state": {"method": "r²SCAN", "program": "our DFT code", "energy_above_hull_meV_per_atom": 0, "magnetic_order": "none"}, "notes_on_the_results": {"notes": ["Charges from +3 to −1 were calculated, in a supercell of 80 atoms whose images lie 10.8 Å apart. There, at one mean-value k-point, away from Γ, VASP relaxed 19 defect structures with PBEsol, and then, with r²SCAN, the best at each charge that the defect held. A relaxation stops, often at its first step in the second functional, once it is predicted to gain under 4 meV more in the first or 8 meV in the second, and that gain is counted. One that runs out of steps may have up to 50 meV left. The size correction (after Kumagai and Oba) uses a static permittivity of 3.6 to 5.6 by axis. Of two sites it is on the one that is lowest at a charge of −1, by 0.91 eV in PBEsol. Its other charges were started only there, and on another site its levels may differ.", "Aligned by the mean electrostatic potential, HSE06's valence-band top lies 1.24 eV below r²SCAN's, and its conduction-band bottom 0.51 eV above r²SCAN's, whose gap is 1.23 eV with the supercell's settings. Unless it is said below, a deep level stays put while those edges move, so its depth changes by that edge's shift.", "At a charge of 0 the electron has a wide orbital made of the band's own states, so that electron's energy is counted from the conduction-band bottom, and moves with it from r²SCAN to HSE06. It isn't clear whether one of its orbitals shifts with a band edge from r²SCAN to HSE06, which leaves its acceptor level (between 2.59 and 2.98 eV above the valence-band top) unsettled.", "At a charge of 0, with one unpaired electron and 48% of the atoms' spin on one Pd, it has 2 F at 1.59 to 1.64 Å, where F had 1 Pd at 1.84 Å (of which 1 Pd is now 2.24 Å away), and lies 0.3 Å off the site, and 2 F atoms have moved 1.2 to 1.4 Å towards the defect's site. At a charge of +1, with two unpaired electrons and 76% of the atoms' spin on one Pd, it has 2 F at 1.59 Å, where F had 1 Pd at 1.84 Å (of which 1 Pd is now 2.22 Å away), and lies 0.3 Å off the site, and 2 F atoms have moved 1.1 to 1.3 Å towards the defect's site.", "By these energies the crystal can't form from F₂ at 1000 K and 1 bar (−1.09 eV for F), so the growth that needs the least of that gas is taken, whether or not it is the best.", "These numbers aren't settled, and are only for information. With the Fermi level at the valence-band top, the formation energy came out at 11.57 eV at a charge of −1.", "With the Fermi level at the valence-band top, the formation energy is 11.32 eV at a charge of +3 and 7.92 eV at +2. By these runs those charges are never stable, and in a larger cell the defect may not keep them."]}, "run_times": {"this_property": ["Our DFT code, r²SCAN single point (10 atoms, 72 k-points): 7 s on 4 vCPUs (AMD EPYC).", "Our DFT code, HSE06 single point with band energies (10 atoms, 5×5×5 k-mesh, bands at 3 k-points): 62 s on 16 vCPUs (AMD EPYC).", "Our DFT code, r²SCAN single point with band energies (10 atoms, 189 k-points, bands at 4 k-points): 12 s on 4 vCPUs (AMD EPYC).", "Our DFT code, r²SCAN DFPT Γ-point phonons, permittivity and Born charges with their ground state (10 atoms, 6×6×6 k-mesh, further k-points of its own for the field's response): 29 s on 16 vCPUs (AMD EPYC).", "pydefect, finite-size charge corrections, 19 runs: 2 to 3 s each on 4 vCPUs, summing to 39 s.", "Its runs, timed or not, include those on the perfect crystal, and any on an element, but not those behind its hull of competing phases."]}}